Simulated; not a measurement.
{"formula": "BP", "space_group": "F-43m", "property": "a dopant's or impurity's charge states, levels and formation energy", "of": {"defect": "interstitial Al"}, "series": ["Guests between the atoms in BP (F-43m)", "Al between the atoms in different crystals"], "results": {"r²SCAN": {"method": {"name": "r²SCAN supercell at one k-point, searched from several starting structures in PBEsol, with more supplied afterwards, corrected for its size, and set against HSE06's band edges, with the energies of the states that are stable or nearly so from a larger supercell of 128 atoms at four k-points", "program": "VASP 6.6.1 for the supercells and the alignment of the band edges, and our DFT code for the host's permittivities, gap in HSE06 and competing phases, with our own scripts for the search, the relaxations and the size correction", "known_error": "As it's run here, against 10 measured levels of interstitials (all in Si or Ge), this method was 0.08 eV off on average, or 7% of the gap (18% at worst), where guessing mid-gap is 27% off. Any that it didn't find in the gap (2) count as at its edge. That passed our mark. The tests of the method as it's run here weren't blind: the calculation, and our rules for which values count, were refined after results on those cases had been seen, though nothing was fitted to them. Formation energies were checked only for 8 interstitial 3d metals in Si, and were 0.43 eV (16%) from measured ones on average, and mostly too low.", "formation_energies": "They are VASP's, all raised by 0.01 eV, which is our DFT code's difference from it on single points at a charge of +2, each with its own elements. That is because VASP's PAW files here are lighter."}, "values": {"host_band_gap_in_HSE06_eV": 1.96, "stable_charges": null, "transition_levels": [{"charges": "+3/+2", "above_valence_band_eV": 0.76, "below_conduction_band_eV": 1.2}, {"charges": "+2/+1", "above_valence_band_eV": null, "below_conduction_band_eV": null}, {"charges": "+1/0", "above_valence_band_eV": null, "below_conduction_band_eV": null}], "formation_energy_with_fermi_level_at_valence_band_top_eV": {"+3": 4.99, "+2": 5.75, "+1": null, "0": 8.34}, "formation_energy_with_fermi_level_in_mid_gap_eV": null, "growth_for_these_energies": {"favours_the_defect": "most", "chemical_potentials_from_elements_at_0_K_eV": {"Al": -0.79}, "in_equilibrium_with": ["solid B₆P from the Materials Project", "solid AlP from the Materials Project"]}, "unpaired_electrons": {"+3": 0, "+2": 1, "+1": 0, "0": 1}}, "bader_charges": {"method": "Bader's partition of r²SCAN's density in our DFT code, on VASP's structures and spins, in units of e. They are usually much smaller than formal charges.", "by_the_cell's_charge": {"+3": {"guest": 2.46, "nearest_neighbours": [{"element": "B", "count": 4, "mean_charge": 0.04, "in_the_perfect_crystal": 0.68}, {"element": "P", "count": 6, "mean_charge": -0.8, "in_the_perfect_crystal": -0.68}]}, "+2": {"guest": 2.42, "nearest_neighbours": [{"element": "B", "count": 4, "mean_charge": 0.03, "in_the_perfect_crystal": 0.68}, {"element": "P", "count": 6, "mean_charge": -0.81, "in_the_perfect_crystal": -0.68}]}, "0": {"guest": 2.29, "nearest_neighbours": [{"element": "B", "count": 1, "mean_charge": -0.01, "in_the_perfect_crystal": 0.68}, {"element": "P", "count": 4, "mean_charge": -1.14, "in_the_perfect_crystal": -0.68}]}}}, "second_code": {"method": "Our DFT code repeated the stable states in r²SCAN as single points on VASP's structures and spins, with its own PAW files and its own energies of the elements. It then searched each for a lower electronic state, with the spin free and the atoms held. The structures, the band edges, any change in a larger supercell and any hydrogen-like estimate are taken from the first calculation, so those aren't checked.", "levels_above_valence_band": {"(+3/+2)": {"VASP_eV": 0.76, "dft_eV": 0.78, "difference_as_percent_of_the_gap": 0.9}}, "search_by_charge": {"+3": "It found no state more than 0.05 eV lower.", "+2": "It found no state more than 0.05 eV lower.", "0": "It found no state more than 0.05 eV lower."}}}, "HSE06": {"method": {"name": "HSE06 supercell at one k-point, with the atoms relaxed from where r²SCAN left them after a search in PBEsol, and from the structures that were supplied afterwards, and corrected for its size, with r²SCAN's changes of energy in a larger supercell of 128 atoms at four k-points", "program": "Our DFT code, after the semilocal runs in VASP 6.6.1, with our own scripts for the search, the relaxations and the size correction", "known_error": "As it's run here, against 9 measured levels of interstitials (all in Si or Ge), this method was 0.13 eV off on average, or 12% of the gap (28% at worst), where guessing mid-gap is 26% off. Any that it didn't find in the gap (2) count as at its edge. That missed our pass mark, since it lacked over a fifth of the levels. It gave no value for 1 more. The tests of the method as it's run here weren't blind: the calculation, and our rules for which values count, were refined after results on those cases had been seen, though nothing was fitted to them."}, "values": {"stable_charges": null, "transition_levels": null}}, "DD-RSH-CAM": {"method": {"name": "DD-RSH-CAM supercell at one k-point, with the atoms relaxed from where r²SCAN left them after a search in PBEsol, and from the structures that were supplied afterwards, and corrected for its size, with r²SCAN's changes of energy in a larger supercell of 128 atoms at four k-points", "program": "Our DFT code, after the semilocal runs in VASP 6.6.1, with our own scripts for the search, the relaxations and the size correction", "known_error": "As it's run here, against 9 measured levels of interstitials (all in Si or Ge), this method was 0.23 eV off on average, or 20% of the gap (54% at worst), and mostly too high, where guessing mid-gap is 26% off. Any that it didn't find in the gap (2) count as at its edge. That missed our pass mark, since it lacked over a fifth of the levels. It gave no value for 1 more. The tests of the method as it's run here weren't blind: the calculation, and our rules for which values count, were refined after results on those cases had been seen, though nothing was fitted to them."}, "values": {"stable_charges": null, "transition_levels": null}}}, "agreement": "This defect has settled charges or levels only in r²SCAN, so no other functional confirms them.", "explaining_quantities": {"about": "These are for the first supercell, and the charges that came out stable, except those whose energy is only an estimate. Each functional relaxes from the last one's structure, and stops once it's predicted to gain under 8 meV more (16 in r²SCAN, after its first step), so distances may be a few hundredths of an Å off its own minimum, or still the last one's. One k-point can split bonds that should be equal, by as much as 6% for a soft centre in a narrow gap, and so a splitting of that size doesn't show a real distortion. A guest's move off its site may be false too. Orbitals are Kohn–Sham ones at the supercell's one k-point, which misses the band edges, and count from that functional's own valence-band top with no correction for the cell's charge, so they aren't transition levels. The nearest atoms needn't all be bonded.", "host_band_edges_on_r²SCAN's_structure_with_the_mean_potentials_aligned": {"r²SCAN": {"valence_band_top_eV": 0.0, "conduction_band_bottom_eV": 1.44}, "HSE06": {"valence_band_top_eV": -0.38, "conduction_band_bottom_eV": 1.58}}, "host_static_permittivity_in_r²SCAN_principal_values": [8.8, 8.8, 8.8], "r²SCAN": {"moments_and_shares": "within VASP's atomic spheres", "by_charge": {"+3": {"is_settled": false, "no_atom_moved_in_this_functional": true, "nearest_atoms_Å": {"B": [2.05, 2.05, 2.06, 2.06], "P": [2.38, 2.39, 2.39, 2.39, 2.39, 2.39]}, "largest_move_of_a_host_atom_Å": 0.12, "the_cell's_moment_μB": 0, "highest_filled_orbital": {"eV": -0.56, "percent_on_the_guest": 0}, "lowest_empty_orbital": {"eV": 1.4, "percent_on_the_guest": 14}}, "+2": {"is_settled": false, "no_atom_moved_in_this_functional": true, "nearest_atoms_Å": {"B": [2.05, 2.05, 2.05, 2.05], "P": [2.38, 2.38, 2.39, 2.39, 2.39, 2.39]}, "largest_move_of_a_host_atom_Å": 0.12, "the_cell's_moment_μB": 1, "moment_on_the_guest_μB": 0.06, "highest_filled_orbital": {"eV": 1.29, "percent_on_the_guest": 14}, "lowest_empty_orbital": {"eV": 1.55, "percent_on_the_guest": 12}}, "0": {"is_settled": false, "no_atom_moved_in_this_functional": true, "nearest_atoms_Å": {"P": [2.18, 2.2, 2.25, 2.27], "B": [2.18]}, "largest_move_of_a_host_atom_Å": 2.45, "the_cell's_moment_μB": 1, "moment_on_the_guest_μB": 0.0, "highest_filled_orbital": {"eV": 0.75, "percent_on_the_guest": 1}, "lowest_empty_orbital": {"eV": 1.45, "percent_on_the_guest": 2}}}}, "HSE06": {"moments_and_shares": "Hirshfeld's and Voronoi's, in our DFT code", "by_charge": {"+3": {"is_settled": false, "no_atom_moved_in_this_functional": true, "nearest_atoms_Å": {"B": [2.05, 2.05, 2.06, 2.06], "P": [2.38, 2.39, 2.39, 2.39, 2.39, 2.39]}, "largest_move_of_a_host_atom_Å": 0.12, "the_cell's_moment_μB": 0, "highest_filled_orbital": {"eV": -0.63, "percent_on_the_guest": 0}, "lowest_empty_orbital": {"eV": 1.96, "percent_on_the_guest": 8}}, "+2": {"is_settled": false, "no_atom_moved_in_this_functional": true, "nearest_atoms_Å": {"B": [2.05, 2.05, 2.05, 2.05], "P": [2.38, 2.38, 2.39, 2.39, 2.39, 2.39]}, "largest_move_of_a_host_atom_Å": 0.12, "the_cell's_moment_μB": 1, "moment_on_the_guest_μB": 0.08, "highest_filled_orbital": {"eV": 1.53, "percent_on_the_guest": 8}, "lowest_empty_orbital": {"eV": 2.08, "percent_on_the_guest": 7}}, "0": {"is_settled": false, "nearest_atoms_Å": {"P": [2.18, 2.19, 2.25, 2.29], "B": [2.2]}, "largest_move_of_a_host_atom_Å": 2.45, "the_cell's_moment_μB": 1, "moment_on_the_guest_μB": 0.04, "highest_filled_orbital": {"eV": 0.88, "percent_on_the_guest": 3}, "lowest_empty_orbital": {"eV": 1.96, "percent_on_the_guest": 4}}}}, "DD-RSH-CAM": {"moments_and_shares": "Hirshfeld's and Voronoi's, in our DFT code", "by_charge": {"+3": {"is_settled": false, "no_atom_moved_in_this_functional": true, "nearest_atoms_Å": {"B": [2.05, 2.05, 2.06, 2.06], "P": [2.38, 2.39, 2.39, 2.39, 2.39, 2.39]}, "largest_move_of_a_host_atom_Å": 0.12, "the_cell's_moment_μB": 0, "highest_filled_orbital": {"eV": -0.62, "percent_on_the_guest": 0}, "lowest_empty_orbital": {"eV": 1.94, "percent_on_the_guest": 8}}, "+2": {"is_settled": false, "no_atom_moved_in_this_functional": true, "nearest_atoms_Å": {"B": [2.05, 2.05, 2.05, 2.05], "P": [2.38, 2.38, 2.39, 2.39, 2.39, 2.39]}, "largest_move_of_a_host_atom_Å": 0.12, "the_cell's_moment_μB": 1, "moment_on_the_guest_μB": 0.08, "highest_filled_orbital": {"eV": 1.39, "percent_on_the_guest": 8}, "lowest_empty_orbital": {"eV": 2.06, "percent_on_the_guest": 7}}, "+1": {"is_settled": false, "no_atom_moved_in_this_functional": true, "nearest_atoms_Å": {"B": [2.04, 2.04, 2.06, 2.06], "P": [2.35, 2.39, 2.39, 2.39, 2.39, 2.39]}, "largest_move_of_a_host_atom_Å": 0.12, "the_cell's_moment_μB": 0, "highest_filled_orbital": {"eV": 1.5, "percent_on_the_guest": 7}, "lowest_empty_orbital": {"eV": 2.34, "percent_on_the_guest": 3}}, "0": {"is_settled": false, "nearest_atoms_Å": {"P": [2.18, 2.19, 2.25, 2.29], "B": [2.19]}, "largest_move_of_a_host_atom_Å": 2.45, "the_cell's_moment_μB": 1, "moment_on_the_guest_μB": 0.04, "highest_filled_orbital": {"eV": 0.85, "percent_on_the_guest": 3}, "lowest_empty_orbital": {"eV": 1.97, "percent_on_the_guest": 4}}}}}, "structure": {"host": {"relaxed_in": "r²SCAN", "relaxed_by": "our DFT code", "cell": {"a": 4.536}, "sites": [["B", "4a", 0, 0, 0], ["P", "4c", 0.25, 0.25, 0.25]], "starting_structure": "a measured one from the Crystallography Open Database"}, "defect_in_r²SCAN": {"supercell_vectors_Å": [[-6.804, 0.0, 6.804], [0.0, 6.804, 6.804], [-6.804, 6.804, 0.0]], "the_16_nearest_atoms_from_the_guest_by_charge_Å": {"+3, not settled": [["B", -1.17, -1.18, 1.19], ["B", 1.18, 1.17, 1.19], ["B", -1.2, 1.2, -1.18], ["B", 1.2, -1.2, -1.18], ["P", -2.38, 0.02, 0.0], ["P", 0.0, 0.0, -2.39], ["P", 2.39, -0.02, 0.0], ["P", -0.02, 2.39, 0.0], ["P", 0.02, -2.39, 0.0], ["P", 0.0, 0.0, 2.39], ["B", 1.16, 1.15, -3.41], ["B", -1.15, -1.16, -3.41], ["B", -3.42, -1.15, -1.14], ["B", 1.15, 3.42, -1.14], ["B", 3.42, 1.15, -1.14], ["B", -1.15, -3.42, -1.14]], "+2, not settled": [["B", -1.19, 1.19, -1.17], ["B", 1.19, -1.19, -1.17], ["B", -1.18, -1.18, 1.2], ["B", 1.18, 1.18, 1.2], ["P", 0.0, 0.0, 2.38], ["P", 0.0, 0.0, -2.38], ["P", -2.39, 0.0, 0.0], ["P", 2.39, 0.0, 0.0], ["P", 0.0, -2.39, 0.0], ["P", 0.0, 2.39, 0.0], ["B", 1.15, 1.15, -3.41], ["B", -1.15, -1.15, -3.41], ["B", 3.43, 1.16, -1.14], ["B", -3.43, -1.16, -1.14], ["B", 1.16, 3.43, -1.14], ["B", -1.16, -3.43, -1.14]], "0, not settled": [["P", 1.45, 1.23, 1.07], ["B", -1.38, 0.39, 1.65], ["P", -1.12, 1.18, -1.48], ["P", 1.29, -1.3, -1.32], ["P", -1.25, -1.51, 1.13], ["B", -2.14, 2.22, -0.2], ["B", 0.26, 2.33, 2.13], ["B", 0.15, -2.41, 2.13], ["B", 2.45, -0.07, 2.1], ["B", -2.15, -2.42, -0.29], ["B", -2.15, -0.07, -2.51], ["B", -2.63, -0.52, 1.95], ["B", 0.15, 2.2, -2.48], ["B", 2.48, 2.22, -0.21], ["B", 2.37, -0.1, -2.4], ["B", 2.42, -2.37, -0.18]]}}}, "notes": {"on all the methods": ["Charges from +3 to −1 were calculated, in a supercell of 54 atoms whose images lie 9.6 Å apart. There, at one mean-value k-point, away from Γ, VASP relaxed 67 defect structures with PBEsol, and then, with r²SCAN, the best at each charge that the defect held. A relaxation stops, often at its first step in the second functional, once it is predicted to gain under 4 meV more in the first or 8 meV in the second (16 after its first step), and that gain is counted. One that runs out of steps may have up to 50 meV left. The size correction (after Kumagai and Oba) uses a static permittivity of 8.8. Of the structures in PBEsol, 48 began from random places, at charges of +3, +2, +1 and 0, and three of these came to no usable end. Where PBEsol left other forms near the best there, the lowest few were relaxed in r²SCAN too. That stage, with its finds carried to nearby charges, lowered the first supercell's own state by 0.24 eV at 0. After all that, one more structure was supplied, since other runs of ours suggested a lower state or a further stable charge. At 0 there was one that we had reached by relaxations, at this charge or others, from a starting structure with the guest in a host atom's place and that atom beside it. That one was relaxed in r²SCAN in the first supercell and, if it was sound there, in the larger one, which decides. That lowered r²SCAN's own state by 0.67 eV at 0. Each form that we had reached so was also tried in PBEsol at any nearby charge where it seemed promising, and only the best were supplied.", "But for what was supplied, only its likeliest places and some random ones were calculated, so a lower one may have been missed.", "A guest that takes a host atom's site, and leaves that atom between the others, can count as this defect too, but the search often misses such forms. The values aren't compared with those of the two as separate defects, which may cost less.", "At a charge of 0 it has in effect taken one B's site in the first supercell, so the atom without a site is the host's.", "Every value leaves out spin–orbit coupling, which in r²SCAN hardly changes the host's gap.", "The host was relaxed with its symmetry kept. On a coarser k-mesh that both codes took, VASP's gap with the supercell's PAW files differs from our DFT code's in HSE06 by −0.009 eV (−0.5%), and in DD-RSH-CAM by +0.012 eV (+0.6%).", "DD-RSH-CAM's share of exact exchange comes from the electronic permittivity in r²SCAN, and wasn't made self-consistent. Fitted to the screening in the random-phase approximation on r²SCAN's bands, its inverse range is 1.42 Å⁻¹.", "The search can still miss a lower structure. In 91 settled defects of a random sample, twelve further random starting structures at each charge that they held lowered the least energy at some Fermi level by over 0.1 eV in 11, in r²SCAN's first supercell. The median of those falls was 0.4 eV (17% of the gap), and the largest 1.9 eV. Counting unstable charges too, 27 of 424 states fell by over 0.1 eV. This record's values include no such further random structures.", "At a charge of 0, the stage with random starts replaced the search's earlier state, for a gain of under 0.5 eV. That earlier state didn't go on to any larger supercell or hybrid, where it could be the lower. ", "To scale any error here, 0.1 eV is 5.1% of this crystal's gap in HSE06. The tests and other runs of ours that the methods' notes cite mostly used earlier builds of the programs."], "on r²SCAN": ["Aligned by the mean electrostatic potential, HSE06's valence-band top lies 0.38 eV below r²SCAN's, and its conduction-band bottom 0.14 eV above r²SCAN's, whose gap is 1.44 eV with the supercell's settings. Unless it is said below, a deep level stays put while those edges move, so its depth changes by that edge's shift.", "With r²SCAN, VASP also relaxed the states that are stable or nearly so in a larger supercell, of 128 atoms whose images lie 12.8 Å apart, and corrected them likewise. That changed their energies by −0.13 eV at +3, −0.03 eV at +2, 0.00 eV at +1 and −0.48 eV at 0. In that cell they and the perfect crystal were last relaxed with four k-points in place of one, which by itself changed their energies by up to 0.06 eV, except that a state with a trapped or a widely spread carrier kept one, and takes that change from a state without it. The results include those changes, while the structures and the relaxation that follows a capture are the first cell's. Any other charge takes the change of the nearest one that was repeated. Counting from the valence-band top, the first cell alone gave (+3/+2) at 0.66 eV; (+2/+1) at 1.39 eV; (+1/0) at 1.65 eV. Not all of that is settled. A still larger cell might move (+3/+2) and (+2/0) by up to as much again, either way.", "Where one more hole or electron leaves the structure and the other spins much as they were, the number of such carriers that are taken to move with their band edge grows by at most one, and beyond the stable charges it doesn't fall. ", "At a charge of +3, it has 4 B at 2.05 Å and 6 P at 2.39 Å. At a charge of +2, with one unpaired electron, it has 4 B at 2.05 Å and 6 P at 2.39 Å. At a charge of 0, with one unpaired electron and 48% of the atoms' spin on two B, it has 1 B at 2.18 Å and 4 P at 2.18 to 2.27 Å, and one B atom has moved 2.4 Å away from it.", "From its element at 0 K, whatever else that would form, it costs 0.79 eV less.", "The following capture's numbers are only for information, and aren't settled, since the energy of one of its two charges isn't. At a charge of 0 the defect can capture a hole from the valence-band top, which frees 1.16 eV. The atoms then rearrange, by 12.7 amu^½ Å in mass-weighted distance, and give 0.87 eV to phonons, so the emission peaks at 0.28 eV. An atom moves by 1.5 Å or more, even to the nearest copy of the final structure. Any error in HSE06's gap passes into these energies. So this capture's relaxation may include a step from one well to another, which one pair of parabolas doesn't describe, and no phonon energy, Huang–Rhys factor, barrier or width is given. This capture is at the level (+1/0), 1.16 eV above the valence-band top and 0.80 eV below the conduction-band bottom. That isn't among the levels above, since the state at a charge of +1 misses being stable by 0.14 eV where it comes nearest. In that state, it has 4 B at 2.05 Å and 6 P at 2.35 to 2.39 Å. The guest has a host atom's site at a charge of 0 but not at +1, so the zero-phonon line and any relaxation energy include that rearrangement, which a capture may not bring about.", "The closed shell at a charge of +1 came out unstable beside a stable open one, from whose structure it may not have been started. So a lower form or spin of it may have been missed, and its energy and levels aren't settled. That charge may be the lowest in mid-gap, so the energy there isn't settled.", "These numbers aren't settled, and are only for information. The charges that came out stable are +3, +2 and 0. With the Fermi level at the valence-band top, the formation energy came out at 7.18 eV at a charge of +1. Counted from the valence-band top, the runs put the level (+2/0) at 1.29 eV. In mid-gap the formation energy came out at 7.71 eV.", "The size correction reaches 3.1 eV in the first supercell, so the energy at a charge of +3 and +2 is less sure.", "The chemical potentials rest on energies at 0 K in r²SCAN, by our DFT code, of the elements, the host and any competing phases, each relaxed within its symmetry and searched for lower magnetic states in small cells. Those phases were picked from lists of known and predicted crystals by earlier calculations and learned potentials' estimates, so one may have been missed. Unmeasured cells that seem to be only the host with a little of the guest weren't counted.", "At a charge of 0 the larger supercell changed the energy by far more than is usual, so the two cells may have relaxed to different structures, and the energies and levels there are less sure. The capture's numbers may then be far off, since its energy includes that change, and its relaxation is the first cell's.", "Only the nearest neighbours are listed, so longer bonds may be left out."], "on HSE06": ["Our DFT code then relaxed the perfect cell and seven of the defect's structures in HSE06, on the same lattice. The perfect cell's atoms hardly moved. The valence-band top is the perfect cell's highest level, moved by HSE06's step from its k-point to the true top, and the gap of 2.0 eV is HSE06's by our DFT code.", "At each structure's end our DFT code searched for a lower electronic state, with the net spin free. The atoms were held in that search, so it can miss a state that is lower only once they have moved. For the states that count it found none more than 0.03 eV lower.", "Last, this hybrid relaxed the defect straight from each supplied structure. At 0 that gave the state that counts, whose gain on relaxing is from there.", "With r²SCAN, VASP also relaxed the states that are stable or nearly so in a larger supercell, of 128 atoms whose images lie 12.8 Å apart, and corrected them likewise. That changed their energies by −0.13 eV at +3, −0.03 eV at +2, 0.00 eV at +1 and −0.48 eV at 0. In that cell they and the perfect crystal were last relaxed with four k-points in place of one, which by itself changed their energies by up to 0.06 eV, except that a state with a trapped or a widely spread carrier kept one, and takes that change from a state without it. HSE06 wasn't run in that cell, and its energies at those charges are given the same changes. A still larger cell might move a level by up to as much again, either way. Any other charge takes the change of the nearest one that was repeated.", "Its levels in HSE06 aren't settled, since at a charge of +2 a carrier has a wide orbital, which in so small a cell gains up to 0.2 eV too much by exchange with itself.", "Counting from the valence-band top, the study from r²SCAN's energies, in the same gap, has (+3/+2) at 0.76 eV; (+2/0) at 1.29 eV. Not all of that study's levels are settled.", "These further numbers aren't settled. By HSE06's own states, at +3, +2, +1 and 0, (+3/+2) lies 0.80 eV above the valence-band top, and (+2/0) lies 0.74 eV below the conduction-band bottom. The energy of so spread an electron depends on the cell. At its one k-point, the perfect crystal's lowest empty level lies 0.60 eV above the conduction-band bottom, and the electron gains up to 0.21 eV by exchange with itself.", "At a charge of 0 the larger supercell changed the energy by far more than is usual, so the two cells may have relaxed to different structures, and the energies and levels there are less sure."], "on DD-RSH-CAM": ["Our DFT code then relaxed the perfect cell and seven of the defect's structures in DD-RSH-CAM, on the same lattice. The perfect cell's atoms hardly moved. The valence-band top is the perfect cell's highest level, moved by DD-RSH-CAM's step from its k-point to the true top, and the gap of 2.0 eV is DD-RSH-CAM's by our DFT code. DD-RSH-CAM's share of exact exchange falls from 100% at short range to 11% at long range, which is the inverse of the crystal's electronic permittivity, and is half way between at 0.3 Å.", "At each structure's end our DFT code searched for a lower electronic state, with the net spin free. The atoms were held in that search, so it can miss a state that is lower only once they have moved. For the states that count it found none more than 0.03 eV lower.", "Last, this hybrid relaxed the defect straight from each supplied structure. At 0 that gave the state that counts, whose gain on relaxing is from there.", "With r²SCAN, VASP also relaxed the states that are stable or nearly so in a larger supercell, of 128 atoms whose images lie 12.8 Å apart, and corrected them likewise. That changed their energies by −0.13 eV at +3, −0.03 eV at +2, 0.00 eV at +1 and −0.48 eV at 0. In that cell they and the perfect crystal were last relaxed with four k-points in place of one, which by itself changed their energies by up to 0.06 eV, except that a state with a trapped or a widely spread carrier kept one, and takes that change from a state without it. DD-RSH-CAM wasn't run in that cell, and its energies at those charges are given the same changes. A still larger cell might move a level by up to as much again, either way. Any other charge takes the change of the nearest one that was repeated.", "Its levels in DD-RSH-CAM aren't settled, since at a charge of +1 a carrier has a wide orbital, which in so small a cell gains up to 0.2 eV too much by exchange with itself.", "Counting from the valence-band top, the study from r²SCAN's energies, in HSE06's gap of 2.0 eV, has (+3/+2) at 0.76 eV; (+2/0) at 1.29 eV. That puts (+3/+2) 1.20 eV and (+2/0) 0.67 eV below HSE06's conduction-band bottom. Not all of that study's levels are settled.", "These further numbers aren't settled. By DD-RSH-CAM's own states, at +3, +2, +1 and 0, (+3/+2) lies 0.72 eV above the valence-band top, (+2/+1) lies 0.75 eV below the conduction-band bottom and (+1/0) lies 0.55 eV below the conduction-band bottom. The energy of so spread an electron depends on the cell. At its one k-point, the perfect crystal's lowest empty level lies 0.59 eV above the conduction-band bottom, and the electron gains up to 0.25 eV by exchange with itself.", "At a charge of 0 the larger supercell changed the energy by far more than is usual, so the two cells may have relaxed to different structures, and the energies and levels there are less sure."]}, "run_times": ["HSE06 single point, with a search for lower states, in our DFT code (54 atoms): 9 s on one H200.", "HSE06 relaxation, with a search for lower states, in our DFT code (54 atoms): 11 s on one H200.", "HSE06 band edges of the host in our DFT code (2 atoms): 4 s on 16 vCPUs (AMD EPYC).", "HSE06 relaxation, with a search for lower states, in our DFT code, 6 runs (55 atoms): 49 to 153 s each on 8 vCPUs (AMD EPYC, Intel Xeon).", "DD-RSH-CAM single point, with a search for lower states, in our DFT code (54 atoms): 12 s on one H200.", "DD-RSH-CAM relaxation, with a search for lower states, in our DFT code (54 atoms): 9 s on one H200.", "DD-RSH-CAM band edges of the host in our DFT code (2 atoms): 5 s on 16 vCPUs (AMD EPYC).", "DD-RSH-CAM relaxation, with a search for lower states, in our DFT code, 6 runs (55 atoms): 41 to 159 s each on 8 vCPUs (AMD EPYC, Intel Xeon).", "HSE06 relaxation, with a search for lower states, in our DFT code (55 atoms): 14 s on one H100.", "DD-RSH-CAM relaxation, with a search for lower states, in our DFT code (55 atoms): 17 s on one H100.", "r²SCAN single point, with a search for lower states, in our DFT code, 4 runs (54 to 55 atoms): 16 to 29 s each on 8 vCPUs (AMD EPYC, AMD EPYC 9755).", "r²SCAN single point of a reference in our DFT code (1 atoms): 3 s on 8 vCPUs (AMD EPYC)."]}